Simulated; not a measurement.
{"fragment": "cyclo[C(CCH)CHCHCHCHCH]", "formula": "C8H6", "covered_by": "O*, 12 in the cell, or 10.7 a nm²", "face": "Mo(110)", "about": "Part of a network of reactions for the thermal atomic layer deposition of Mo on itself. The slab was cut from the crystal at rev-vdW-DF2's lattice (a = 3.149 Å), and is 6.7 Å thick, with its lowest 50% of atoms held. In rev-vdW-DF2's tests of this slab with Cl, CO and an adatom, a finer k-mesh than the energies' moved an energy of adsorption by up to 0.03 eV (1.5%), a wider cell (where the site was the same) by 0.02 eV (0.8%), and more held layers by 0.02 eV (0.9%), where the percentages are of those energies' mean size. ", "method": "Plane-wave PAW DFT in our DFT code. rev-vdW-DF2 made the structures and vibrations, from starts that learned potentials proposed, and r²SCAN+rVV10, optB88-vdW and RPBE are single points on those structures. optB88-vdW is close kin to rev-vdW-DF2, so their agreement shows little. RPBE has no dispersion, so it binds large fragments too weakly, to the slab and to each other. A star marks what is adsorbed. Energies are electronic, with no zero-point energy unless they say so. PET-MAD ran with D3 dispersion. The slab is Mo64, with its lowest 32 atoms held, in a cell of 1.12 nm² by 25 Å, with a dipole correction. Its k-mesh is 2×2 shifted for structures and 3×3 for energies, which are extrapolated from a Gaussian smearing of 0.2 eV. Each energy had a search for lower electronic states. rev-vdW-DF2's also tested for a magnet, and the other methods have spin only where it found one. In a bond or a structure the slab's atoms are marked (s) and the layer's (l), and z is from the slab's highest atom under the layer alone. Atoms count as bonded within 1.22 times the sum of their covalent radii plus 0.1 Å, and hollows of different stacking aren't told apart. Wavenumbers are with the slab held still, so by the reduced mass the stretch of a bond to one of its atoms is too low, by up to about half where that atom is much the lighter. The layer is held still too, so the stretch of a heavy atom's bond to one of its light atoms can be several times too low. The layer's copies are spectators, and whatever the equation names is added to them. Every structure has that same count, which stay whole on the slab but are arranged anew, and its energy is taken against the layer alone, as its own search arranged it, which needn't be the lowest way. What is added can squeeze the spectators into the rest of a small cell, which can cost more than on a wide face at this coverage. Only a metal atom that is added, bare or in a complex, may bond to spectators, and not if one of its ligands is their like. Any other bond to one counts as another species, and so as another step. Whether such a layer would form, or last at a process's temperature, isn't tested here.", "the_layer_alone_in_rev-vdW-DF2": {"copies_by_their_bonds": {"O to 3 Mo": 11, "O to 4 Mo": 1}}, "known_errors": ["Against 9 binding energies of H, O and small molecules on Ru, Rh and Ir, derived from measurements, the mean absolute error was 0.33 eV (29% of the mean size) in rev-vdW-DF2, 0.49 (43%) in r²SCAN+rVV10, 0.33 (29%) in optB88-vdW and 0.29 (25%) in RPBE. In rev-vdW-DF2, all of them were too strong. RPBE's error is mostly that of NH₃ and two alkanes, which it binds too weakly or not at all. In rev-vdW-DF2, 7 differences between them of over 0.2 eV (0.61 on average) were 25% off, and 100% had the right sign. So rev-vdW-DF2 missed our pass mark (0.2 eV and 25%, with differences under 50% off and 85% right in sign). Trends between faces are barely tested. No measured case had a halogen, a precursor or a large ligand, or was on Mo or a compound.", "That check is of clean faces. Among spectators only two values were checked, water's binding among O on Ru and CO's barrier to burning among O on Rh (with 0.44 of a layer, against the measured 0.5), and the mean absolute error was 0.18 eV (20% of the mean size) in rev-vdW-DF2, 0.33 (37%) in r²SCAN+rVV10, 0.18 (21%) in optB88-vdW and 0.27 (30%) in RPBE. These are too few for a pass.", "A lower arrangement may exist. A fragment that is no step's reactant has seldom had such a start.", "Of 161 random states and tops on covered faces, a search twice as long from another seed found one lower by over 0.1 eV for 29 (18%), by 1.12 eV at most, and only a higher one for 25. It found one for 1 of the 2 that had none.", "In 14 random cases with no spin in the narrower cells, VASP's r²SCAN+rVV10 gave the saddles' heights over their two ends within 0.008 eV of this program's on average (1.0% of their mean size), and 0.04 eV at worst."], "search": "The learned potential PET-MAD relaxed 72 starts, and then 32 changes to the lowest. One more had DFT's state on the clean face, held while the spectators settled. Some were set aside, as it bonded to a spectator (4 starts); one of the slab's atoms left its site (1 start); it broke up (1 start). Another learned potential relaxed the lowest again. DFT relaxed 7 of the proposed structures. The given state is from one that was taken from the path of a step.", "reaction": "cyclo[C(CCH)CHCHCHCHCH](g) → cyclo[C(CCH)CHCHCHCHCH]*", "its_energy_eV": {"covered": {"rev-vdW-DF2": -3.67, "r²SCAN+rVV10": -4.01, "optB88-vdW": -3.53, "RPBE": -1.83, "range": "2.18 eV, 67% of their mean size (0.48 eV without RPBE)", "signs": "agree"}, "clean": {"rev-vdW-DF2": -5.59, "r²SCAN+rVV10": -6.12, "optB88-vdW": -5.2, "RPBE": -3.5}}, "rise_from_the_clean_face_eV": {"rev-vdW-DF2": 1.92, "r²SCAN+rVV10": 2.11, "optB88-vdW": 1.67, "RPBE": 1.68, "range": "0.44 eV, 24% of their mean size (0.44 eV without RPBE)", "signs": "agree"}, "in_rev-vdW-DF2": {"bonded": "C to 3 Mo (×2); C to 1 Mo", "bonded_on_the_clean_face": "C to 3 Mo (×3); C to 1 Mo (×3); C to 2 Mo (×2)", "bonds_to_the_slab_Å": {"C1–Mo(s)": [2.16, 2.32, 2.34], "C3–Mo(s)": [2.11, 2.32, 2.37], "C4–Mo(s)": [2.61]}, "own_bonds_Å": {"C1–C3": 1.4, "C3–C4": 1.47, "C4–C5": 1.42, "C5–C7": 1.41, "C7–C9": 1.39, "C9–C11": 1.41, "C4–C13": 1.42, "C11–C13": 1.38}, "bader_charge_e": -0.8, "bader_charges_e": {"C1": -0.51, "C3": -0.56, "C4": -0.05, "C5": -0.11, "C7": 0.0, "C9": 0.01, "C11": 0.02, "C13": -0.02}, "work_function_eV": {"the_layer_alone": 5.94, "with_it": 5.15}, "wavenumbers_cm-1": "50 70 107 143 187 204 307 396 412 462 501 521 604 636 689 734 796 805 829 897 956 983 987 1017 1067 1079 1119 1157 1170 1283 1340 1366 1418 1457 1535 1571 2984 3073 3088 3093 3101 3111", "to_the_nearest_spectators_Å": ["H6–O(l) 2.20", "H14–O(l) 2.54", "H8–O(l) 2.66"], "structure_Å": "C1 0.00 0.00 1.46; H2 -0.37 0.33 2.45; C3 1.11 -0.84 1.40; C4 2.16 -1.14 2.38; C5 2.64 -2.47 2.54; H6 2.01 -3.31 2.25; C7 3.82 -2.71 3.28; H8 4.18 -3.73 3.37; C9 4.49 -1.66 3.88; H10 5.41 -1.84 4.43; C11 3.99 -0.35 3.77; H12 4.52 0.48 4.25; C13 2.85 -0.09 3.04; H14 2.49 0.94 2.91; Mo(s) -0.46 -1.71 -0.07; Mo(s) -1.31 0.87 -0.02; Mo(s) 1.41 0.96 -0.10; Mo(s) 2.28 -1.63 -0.17; O(l) 1.65 -5.12 1.05; O(l) 1.73 2.57 1.11; O(l) 4.35 -5.07 1.07"}, "run_times": ["a search for a fragment's layers with the learned potential PET-MAD (89 atoms): 1,288 s on 16 vCPUs (AMD EPYC).", "anneals by molecular dynamics, and relaxations with a learned potential, and not DFT (76 atoms): 125 s on one shared H100.", "relaxations with a learned potential, and not DFT, 2 runs (76 to 90 atoms): 2 s each on one shared H100.", "rev-vdW-DF2 relaxation of a slab in our DFT code, 12 runs (76 to 90 atoms): 40 to 838 s each on 16 vCPUs (AMD EPYC, Intel Xeon).", "rev-vdW-DF2 single point on a slab in our DFT code, with a search for lower electronic states, 5 runs (76 to 90 atoms): 20 to 889 s each on 16 vCPUs (AMD EPYC, Intel Xeon).", "a search for a fragment's poses with the learned potential PET-MAD (78 atoms): 183 s on 16 vCPUs (AMD EPYC).", "a search for a fragment's poses among spectators with the learned potential PET-MAD (90 atoms): 397 s on 16 vCPUs (AMD EPYC).", "a search for spectators' places around a held fragment with the learned potential PET-MAD (90 atoms): 135 s on 16 vCPUs (AMD EPYC).", "r²SCAN+rVV10 single point on a slab in our DFT code, with a search for lower electronic states, 2 runs (76 to 90 atoms): 150 to 311 s each on 16 vCPUs (AMD EPYC, Intel Xeon).", "optB88-vdW single point on a slab in our DFT code, with a search for lower electronic states, 2 runs (76 to 90 atoms): 68 to 191 s each on 16 vCPUs (AMD EPYC, Intel Xeon).", "RPBE single point on a slab in our DFT code, with a search for lower electronic states, 2 runs (76 to 90 atoms): 35 to 66 s each on 16 vCPUs (AMD EPYC).", "rev-vdW-DF2 force constants of an adsorbate by finite differences in our DFT code, 3 runs (90 atoms): 506 to 1,118 s each on 16 vCPUs (AMD EPYC, Intel Xeon)."]}